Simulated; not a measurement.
{"material": "amorphous Zr₅₅Al₄₅ oxide", "family": "amorphous high-κ oxides", "design": {"base": "Zr", "second": "Al", "second_percent": 45, "third": null, "third_percent": 0, "fourth": null, "fourth_percent": 0, "nitrogen": 0}, "nominal_atomic_percent": {"Al": 16.22, "O": 63.96, "Zr": 19.82}, "method": "One cell of this glass, which learned potentials quenched from the melt and DFT then relaxed. One cell's values scatter about the glass's. Springs kept the hot anions from pairing. So fast a quench leaves more disorder than a real glass has, and the composition may really crystallise or unmix. VASP then calculated the cells in r²SCAN+rVV10 at one k-point, without spin. A cell counts as relaxed if no force is over 0.15 eV/Å. A learned potential proposes how the ions follow a strain or a field, and directions in which it slides are pinned. That can leave one cell's modulus a fifth too high. The moduli are Voigt's averages, an upper bound. Neighbours are counted within 1.32 times the cation's usual distance to its three nearest anions, and their means are over the cations. The mean bond length averages each kind of bond's median. The formation energy is from the elements' crystals and molecules, whose runs had their own cutoff and k-meshes, with no correction. The electrons' responses are plain r²SCAN's. The spectrum is of independent electrons on a finer mesh, with the empty bands raised by HSE06's shift. Tauc's line is fitted where α is 30,000 to 200,000 per cm, and no gap is given where it ends well below the cells' lowest transitions. The index is at 633 nm, from ε∞ in a finite field, with that spectrum's dispersion.", "check_against_measurements": {"summary": "Against measurements on dense films and bulk glasses of oxides and oxynitrides, this method's mean error, and its root-mean-square error in a change, were: density 1% low and 5% (45 cases); Young's modulus 18% low and 21% (29 cases); index 1% high and 3% (34 cases); dielectric constant κ 3% low and 37% (76 cases); Tauc gap 13% low and 23% (31 cases, and 1 with no value). Over amorphous materials of all sorts, they were 1% high and 2% for 50 bond lengths, and 1% high and 13% for 53 coordination numbers. No formation energy or thermal conductivity was compared.", "properties": {"density": {"bar": "met", "least_change_taken_as_resolved": "12%"}, "Young's modulus": {"bar": "missed, with an error in a change of 21% (23% among films), against a bar of 11% and 64% for predicting no change", "least_change_taken_as_resolved": "26%"}, "refractive index": {"bar": "missed, with an error in a change of 4.1% among films, against a bar of 3.5% and 19% for predicting no change", "least_change_taken_as_resolved": "7%"}, "dielectric constant κ": {"bar": "missed, with an error in a change of 37% (45% among films), against a bar of 15% and 90% for predicting no change", "least_change_taken_as_resolved": "57%"}, "Tauc gap": {"bar": "missed, with an error in a change of 23%, against a bar of 9% and 39% for predicting no change", "least_change_taken_as_resolved": "26%"}, "mean bond length": {"bar": "missed, with an error in a change of 2.7% among films, against a bar of 2% and 22% for predicting no change", "least_change_taken_as_resolved": "4%"}, "mean coordination number": {"bar": "missed, with an error in a change of 13% (15% among films), against a bar of 10% and 69% for predicting no change", "least_change_taken_as_resolved": "17%"}}}, "known_limit": "In the comparison with measurements, five of nine films with much La or Zr had a calculated κ of 1.6 to 1.8 times the measured one, though two of LaLuO₃ had a third too little. So a rise in κ that comes from adding either may not be real.", "atoms_in_the_cell": {"Al": 16, "O": 64, "Zr": 20}, "density_g_per_cm3": 4.941, "youngs_modulus_gpa": 170.859, "mean_coordination": 5.972, "mean_bond_length_angstrom": 2.032, "formation_energy_ev_per_atom": -3.49, "bulk_modulus_gpa": 150.153, "shear_modulus_gpa": 65.196, "failures": [], "structure_from_the_learned_potential": {"cubic_cell_side_angstrom": 10.331, "positions_angstrom": {"Al": [[9.329, 2.047, 8.415], [2.772, 6.19, 4.351], [9.084, 8.994, 2.249], [2.632, 3.593, 2.633], [4.016, 10.317, 6.159], [3.771, 7.539, 6.556], [6.061, 7.46, 1.658], [1.031, 8.263, 4.124], [7.413, 4.575, 9.539], [5.008, 2.401, 3.742], [9.001, 9.722, 8.031], [8.244, 7.324, 4.401], [1.626, 4.646, 8.713], [6.82, 7.265, 6.96], [3.617, 8.052, 2.453], [0.461, 3.196, 0.469]], "O": [[4.257, 7.008, 0.996], [10.081, 1.071, 4.372], [1.895, 2.046, 4.996], [7.514, 7.983, 2.7], [8.494, 9.788, 10.019], [4.362, 9.439, 9.888], [2.414, 7.813, 7.685], [7.611, 3.14, 6.091], [5.335, 0.032, 7.403], [8.998, 6.764, 6.009], [3.325, 1.849, 2.87], [4.447, 3.941, 2.826], [5.202, 8.928, 2.354], [3.223, 5.461, 9.089], [9.978, 9.254, 6.479], [0.49, 4.963, 10.146], [1.494, 7.055, 5.304], [5.668, 4.881, 9.261], [6.549, 7.965, 0.023], [3.71, 5.879, 5.934], [0.01, 2.396, 6.924], [9.679, 8.249, 3.775], [4.027, 2.596, 0.256], [4.95, 2.637, 7.928], [7.915, 0.94, 7.889], [9.466, 2.133, 10.252], [4.026, 8.777, 5.422], [8.832, 2.76, 2.397], [2.613, 4.918, 1.4], [4.92, 0.993, 5.017], [2.652, 3.699, 7.379], [7.024, 3.434, 0.641], [0.093, 0.451, 8.455], [2.141, 4.579, 4.072], [0.18, 10.151, 1.816], [1.671, 9.78, 4.633], [2.69, 0.625, 7.153], [2.87, 9.723, 2.216], [9.731, 4.057, 5.045], [9.788, 7.849, 1.016], [9.942, 5.375, 2.417], [7.855, 6.119, 8.261], [4.968, 3.521, 5.43], [5.75, 1.181, 2.594], [1.173, 2.716, 1.994], [6.125, 0.856, 0.082], [8.471, 3.665, 8.442], [7.606, 8.58, 7.929], [7.416, 0.796, 5.064], [1.86, 7.922, 0.071], [8.001, 0.07, 2.534], [0.496, 5.268, 7.392], [6.723, 3.408, 3.605], [6.894, 8.17, 5.265], [10.09, 8.195, 8.766], [7.658, 5.692, 4.036], [5.106, 7.463, 7.763], [6.115, 5.667, 1.952], [1.986, 7.326, 2.916], [1.475, 2.959, 9.358], [2.286, 0.563, 10.171], [4.301, 6.702, 3.609], [8.22, 5.658, 0.383], [6.386, 5.56, 6.335]], "Zr": [[5.674, 5.157, 4.273], [6.253, 9.705, 9.114], [0.413, 7.354, 7.017], [4.256, 0.626, 1.239], [3.606, 7.592, 9.456], [8.017, 4.665, 2.207], [4.631, 4.596, 7.404], [4.587, 4.662, 0.762], [8.567, 4.799, 6.666], [7.81, 1.515, 1.028], [0.683, 9.632, 10.231], [0.9, 6.256, 1.324], [0.79, 0.61, 6.227], [1.291, 3.726, 5.752], [3.082, 1.92, 8.81], [6.479, 9.79, 3.813], [8.411, 7.451, 9.788], [1.492, 0.863, 3.112], [6.271, 1.73, 6.57], [8.58, 2.368, 4.386]]}}, "structure_relaxed_by_dft": {"cubic_cell_side_angstrom": 10.331, "positions_angstrom": {"Al": [[9.335, 2.051, 8.414], [2.767, 6.192, 4.346], [9.081, 9.0, 2.254], [2.637, 3.599, 2.618], [4.007, 10.318, 6.158], [3.77, 7.541, 6.56], [6.057, 7.46, 1.664], [1.028, 8.266, 4.119], [7.419, 4.588, 9.532], [4.999, 2.409, 3.758], [9.001, 9.713, 8.028], [8.246, 7.327, 4.403], [1.633, 4.631, 8.709], [6.828, 7.264, 6.954], [3.614, 8.054, 2.451], [0.466, 3.189, 0.46]], "O": [[4.257, 7.009, 1.002], [10.075, 1.074, 4.377], [1.889, 2.047, 5.005], [7.507, 7.991, 2.713], [8.505, 9.788, 10.012], [4.357, 9.43, 9.892], [2.412, 7.81, 7.687], [7.594, 3.138, 6.089], [5.318, 0.019, 7.416], [8.98, 6.764, 6.014], [3.322, 1.86, 2.885], [4.455, 3.941, 2.806], [5.2, 8.934, 2.35], [3.225, 5.457, 9.079], [9.968, 9.248, 6.478], [0.492, 4.954, 10.138], [1.486, 7.056, 5.301], [5.673, 4.883, 9.245], [6.551, 7.962, 0.032], [3.694, 5.882, 5.937], [0.007, 2.411, 6.927], [9.674, 8.253, 3.78], [4.04, 2.596, 0.253], [4.954, 2.631, 7.912], [7.92, 0.937, 7.886], [9.469, 2.131, 10.245], [4.017, 8.776, 5.419], [8.843, 2.772, 2.388], [2.621, 4.916, 1.383], [4.93, 0.99, 5.034], [2.655, 3.688, 7.376], [7.021, 3.443, 0.633], [0.092, 0.45, 8.446], [2.146, 4.579, 4.056], [0.173, 10.158, 1.825], [1.664, 9.78, 4.64], [2.682, 0.62, 7.15], [2.868, 9.723, 2.229], [9.73, 4.052, 5.034], [9.784, 7.861, 1.019], [9.95, 5.408, 2.419], [7.86, 6.111, 8.266], [4.95, 3.532, 5.4], [5.74, 1.183, 2.615], [1.177, 2.722, 1.985], [6.127, 0.84, 0.105], [8.465, 3.66, 8.438], [7.603, 8.575, 7.938], [7.424, 0.785, 5.067], [1.861, 7.929, 0.079], [7.997, 0.078, 2.532], [0.508, 5.265, 7.391], [6.733, 3.41, 3.603], [6.891, 8.175, 5.272], [10.097, 8.187, 8.769], [7.665, 5.693, 4.038], [5.106, 7.463, 7.762], [6.121, 5.672, 1.958], [1.987, 7.324, 2.919], [1.481, 2.946, 9.354], [2.295, 0.563, 10.172], [4.302, 6.709, 3.613], [8.224, 5.661, 0.387], [6.38, 5.565, 6.332]], "Zr": [[5.673, 5.16, 4.255], [6.245, 9.692, 9.129], [0.412, 7.35, 7.021], [4.256, 0.624, 1.248], [3.604, 7.582, 9.457], [8.032, 4.676, 2.214], [4.631, 4.59, 7.389], [4.609, 4.643, 0.749], [8.559, 4.792, 6.661], [7.811, 1.522, 1.028], [0.673, 9.638, 10.237], [0.921, 6.256, 1.311], [0.778, 0.611, 6.23], [1.295, 3.742, 5.743], [3.093, 1.908, 8.8], [6.473, 9.788, 3.817], [8.413, 7.45, 9.791], [1.489, 0.875, 3.124], [6.294, 1.698, 6.59], [8.574, 2.371, 4.381]]}}, "run_times": ["melt and quench on the learned potential PET-MAD-S 1.6 (with VASP's single points, to correct its pressure), 6 runs (97 to 100 atoms): 2,886 to 7,172 s each on 4 vCPUs (AMD EPYC, Intel Xeon).", "r²SCAN+rVV10 relaxation in VASP, 6 runs (97 to 100 atoms): 201 to 781 s each on 16 vCPUs (AMD EPYC, Intel Xeon).", "r²SCAN response to a field in VASP, 4 runs (97 to 100 atoms): 798 to 1,561 s each on 16 vCPUs (AMD EPYC, Intel Xeon).", "r²SCAN+rVV10 force constants in VASP, 4 runs (97 to 100 atoms): 382 to 713 s each on 16 vCPUs (AMD EPYC, Intel Xeon).", "r²SCAN+rVV10 elastic constants in VASP, 6 runs (97 to 100 atoms): 683 to 1,065 s each on 16 vCPUs (AMD EPYC, Intel Xeon).", "HSE06 levels in VASP, 4 runs (97 to 100 atoms): 135 to 319 s each on 16 vCPUs (AMD EPYC, Intel Xeon).", "r²SCAN optical spectrum in VASP, 4 runs (97 to 100 atoms): 647 to 980 s each on 16 vCPUs (AMD EPYC)."]}